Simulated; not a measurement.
{"property": "formation energy and charge levels of a defect in a 2D semiconductor or insulator", "host": "monolayer SnS₂ (1T)", "formula": "SnS2", "defect": "O on a site of S beside a vacancy on a site of S in the same plane of atoms", "symbol": "O_S–v_S", "series": ["Atoms on a site of S, beside a vacancy on a site of S in the same plane of atoms, in monolayer SnS₂, with what is put in changing", "Monolayers with O on the site of an anion beside a vacancy on the site of an anion in the same plane of atoms, with the host changing"], "method": "Plane-wave PAW DFT in our DFT code, on a free-standing monolayer that repeats only in its plane, with no symmetry and no vibrations. r²SCAN+rVV10 made 73 rough relaxations in a cell of 36 sites at one k-point, from different sites, remade bonds, random moves and net spins, and from the lowest neutral shapes among 120 relaxations in a learned potential. The search had no starts from the learned potential PET-MAD. In 3,051 other cases its starts gave a neutral form over 0.1 eV (4% of a typical gap) below the other first starts' in 1.0%, and such a form of another defect in 2.4%. That test covered only neutral states. r²SCAN+rVV10 relaxed the lowest few at each charge in the main cell of 108 sites at Γ, and HSE06, which has no dispersion here, relaxed the lowest few of those, and each charge's shape at the next. r²SCAN+rVV10 also tried HSE06's lowest. rev-vdW-DF2 relaxed only r²SCAN+rVV10's lowest, or failing that HSE06's. Each of these three functionals has its own lattice, which is held. Forces were brought under 0.025 eV/Å. The charges from −2 to +2 were tried. The screened hybrid is a single point on HSE06's structure. It is r²SCAN with a share of exact exchange that follows the sheet's calculated screening, from 13% at short range to 100% at long range. Spin–orbit coupling is only in the values that name it, which are single points with any moment along the normal. Each listed charge's lowest state in the main cell was tested by our DFT code's search for lower electronic states. A charged cell is corrected to a lone defect by our own form of the dielectric-slab correction (after Komsa and others, Phys. Rev. X 4, 031044), with r²SCAN+rVV10's static polarisabilities and the far atoms' potentials. The large cell has 192 sites.", "lab_check_and_known_error": "This kind missed its lab check for levels, sites and ionisation energies, and passed it for the type of doping. The levels were measured by tunnelling in Mo and W dichalcogenides on substrates, while these sheets are free, and are themselves uncertain by 0.1 to 0.35 eV. With spin–orbit shifts added, HSE06's one-electron levels missed 21 measured depths by 0.30 eV on average (14% of the gap, against a mark of 10%), mostly by being shallower, and ordered 87% of clearly different pairs rightly. Its charge transition levels missed 12 by 0.29 eV (15%), the screened hybrid's by 0.27 (14%), and both ordered only 55% rightly. HSE06 had the measured type of doping in 24 of 26 cases, and the site, shape or spin in 10 of 14, some of them measured on thicker crystals, and two hosts' ionisation energies missed by 3% on average. Before doubtful measurements were set aside those were 25 of 29, 10 of 15 and, for three hosts, 6%. No formation energy was checked against a measurement. In r²SCAN+rVV10, and mostly in Mo and W dichalcogenides, a cell about twice as large moved formation energies and levels by 0.02 eV on average (under 1% of the mean energy or gap), though a shallow carrier's can move by 0.2. In that functional VASP repeated 49 formation energies to 0.02 eV on average (0.7% of their mean size), and 99 levels to under 0.01 eV (0.3% of the gap). In 59 cases from across this kind, a search with three times the starts found an HSE06 state that was over 0.1 eV lower (4% of a typical gap) at 10 of 195 charges, by up to 0.85 eV, though at none in a Mo or W dichalcogenide.", "definitions": "A defect counts as named while its guests stay near their sites and no other atom leaves its own by most of a bond. Other defects of the same atoms, such as swaps, weren't searched in full. Charge transition levels are thermodynamic, between the lowest shapes and spins found at each charge, and include the weakly screened energy of charging a sheet in vacuum. Of the band gaps, only the screened hybrid's and G₀W₀'s have that energy too, so a level just beyond another method's edge (a negative depth) can be inside a free sheet's gap. The screened hybrid's depths can be a few tenths of an eV too large, as its gap is mostly wider than G₀W₀'s and lacks spin–orbit coupling. A substrate or a dielectric would narrow the gap, and make donors and acceptors shallower. A carrier spreads over the cell if its mean weight on the outer half of the atoms is over 60% of that on all. A charge that is only such a carrier isn't counted, and a method that doesn't hold a charge has no value for its levels. A defect that is positive at mid-gap acts as a donor, and one that is negative as an acceptor, while a neutral one may still be a deep trap. There two charges are given where a level lies within 0.1 eV, and a neutral defect's spread carrier counts as given up. The screening length is 2π times the in-plane polarisability. One-electron levels are Kohn–Sham eigenvalues above that method's valence band, aligned by the far atoms with no charge correction. They're among the ten bands on either side of the last filled one, less those that spread over the cell. Without spin or spin–orbit coupling each holds two electrons. HSE06's solid reservoirs have r²SCAN+rVV10's cells, which are scaled to its own minimum unless they hold layers, chains or molecules. In a limit that is rich in one of the host's elements, the monolayer sets the other's, and no further compound is considered. A method in which the monolayer is unstable against its elements has no such limits. Heights count from the bent sheet, and nearest atoms are in Å from the defect's middle, with z along the normal. Moments are Hirshfeld's. A small v is a vacancy.", "notes": ["In the screened hybrid the charge -2 is stable over less than 0.15 eV, which is within the method's error."], "host_values": {"lattice_constants_Å": {"HSE06": [3.66], "r²SCAN+rVV10": [3.655], "rev-vdW-DF2": [3.683]}, "bonds_in_HSE06_Å": {"Sn–S": [2.56]}, "band_gap_eV": {"HSE06": 2.52, "screened hybrid": 3.58, "r²SCAN+rVV10": 1.95, "rev-vdW-DF2": 1.48, "r²SCAN+rVV10 with spin–orbit coupling": 1.96, "G₀W₀ from r²SCAN, on HSE06's structure": 3.38}, "valence_band_from_the_vacuum_eV": {"HSE06": -7.44, "screened hybrid": -8.03, "r²SCAN+rVV10": -7.11, "rev-vdW-DF2": -6.95, "r²SCAN+rVV10 with spin–orbit coupling": -7.11}, "static_screening_length_in_r²SCAN+rVV10_Å": 46.2, "carriers_trapped_by_the_perfect_sheet": {"about": "In the same cells and methods, the sheet with no defect was searched for a pair of holes or of electrons that traps itself, from joined atoms and broken bonds, and in HSE06 for a single carrier, from a few distortions. A positive depth means that they are lower trapped than in the band, and a negative one that the state is metastable. No barrier to trapping was calculated, and none of this was checked against a measurement.", "states": [{"carriers": "two holes", "structure_in_HSE06": "Of the host's atoms, these have drawn together: S–S from 3.66 to 2.11 Å. Of the host's atoms, these have drawn apart: S–Sn from 2.56 to 3.73 Å and S–Sn from 2.56 to 3.74 Å. The sheet bends by 0.2 Å across the cell.", "transition": "(+2/0)", "above_the_valence_band_eV": {"HSE06": 0.08, "screened hybrid": 0.51, "r²SCAN+rVV10": -0.37}}]}, "formation_energy_eV_per_formula_unit": {"HSE06": -1.36, "r²SCAN+rVV10": -1.38, "rev-vdW-DF2": -1.11}}, "formation_energy_when_neutral_eV": {"from O₂ gas and α-S": {"HSE06": 0.52, "r²SCAN+rVV10": 0.5, "rev-vdW-DF2": 0.01, "r²SCAN+rVV10 in the large cell": 0.53}, "on the two limits": "They are lower bounds, since a guest's own compounds with the host's elements may form first, which can raise them by several eV.", "Sn-rich, with O from O₂ gas": {"HSE06": -0.83, "r²SCAN+rVV10": -0.88, "rev-vdW-DF2": -1.1}, "S-rich, with O from O₂ gas": {"HSE06": 0.52, "r²SCAN+rVV10": 0.5, "rev-vdW-DF2": 0.01}}, "energy_to_part_it_into_its_two_neutral_defects_eV": {"HSE06": 0.11, "r²SCAN+rVV10": 0.09, "rev-vdW-DF2": 0.09}, "charge_with_the_Fermi_level_at_mid_gap": {"HSE06": "+1 or 0", "screened hybrid": "+1 or 0", "r²SCAN+rVV10": "+1 or 0", "rev-vdW-DF2": "0"}, "charges_stable_within_the_gap": {"HSE06": [2, 1, 0], "screened hybrid": [2, 1, 0, -1, -2]}, "charge_transition_levels": [{"transition": "(+2/+1)", "from_the_vacuum_eV": {"HSE06": -6.37, "screened hybrid": -6.49, "r²SCAN+rVV10": -6.46, "rev-vdW-DF2": -6.56, "r²SCAN+rVV10 with spin–orbit coupling": -6.46, "r²SCAN+rVV10 in the large cell": -6.48}, "above_the_valence_band_eV": {"HSE06": 1.07, "screened hybrid": 1.54, "r²SCAN+rVV10": 0.65, "rev-vdW-DF2": 0.38, "r²SCAN+rVV10 with spin–orbit coupling": 0.65, "r²SCAN+rVV10 in the large cell": 0.64}, "below_the_conduction_band_eV": {"HSE06": 1.45, "screened hybrid": 2.05, "r²SCAN+rVV10": 1.3, "rev-vdW-DF2": 1.1, "r²SCAN+rVV10 with spin–orbit coupling": 1.3, "r²SCAN+rVV10 in the large cell": 1.32}}, {"transition": "(+1/0)", "from_the_vacuum_eV": {"HSE06": -6.17, "screened hybrid": -6.21, "r²SCAN+rVV10": -6.18, "rev-vdW-DF2": -6.37, "r²SCAN+rVV10 with spin–orbit coupling": -6.18, "r²SCAN+rVV10 in the large cell": -6.16}, "above_the_valence_band_eV": {"HSE06": 1.27, "screened hybrid": 1.82, "r²SCAN+rVV10": 0.93, "rev-vdW-DF2": 0.58, "r²SCAN+rVV10 with spin–orbit coupling": 0.94, "r²SCAN+rVV10 in the large cell": 0.95}, "below_the_conduction_band_eV": {"HSE06": 1.25, "screened hybrid": 1.77, "r²SCAN+rVV10": 1.02, "rev-vdW-DF2": 0.91, "r²SCAN+rVV10 with spin–orbit coupling": 1.02, "r²SCAN+rVV10 in the large cell": 1.0}}, {"transition": "(0/-1)", "from_the_vacuum_eV": {"HSE06": -4.78, "screened hybrid": -4.87, "r²SCAN+rVV10": -4.88, "r²SCAN+rVV10 with spin–orbit coupling": -4.88, "r²SCAN+rVV10 in the large cell": -4.87}, "above_the_valence_band_eV": {"HSE06": 2.66, "screened hybrid": 3.16, "r²SCAN+rVV10": 2.23, "r²SCAN+rVV10 with spin–orbit coupling": 2.23, "r²SCAN+rVV10 in the large cell": 2.24}, "below_the_conduction_band_eV": {"HSE06": -0.14, "screened hybrid": 0.42, "r²SCAN+rVV10": -0.28, "r²SCAN+rVV10 with spin–orbit coupling": -0.28, "r²SCAN+rVV10 in the large cell": -0.29}}, {"transition": "(-1/-2)", "from_the_vacuum_eV": {"HSE06": -4.5, "screened hybrid": -4.5, "r²SCAN+rVV10": -4.47, "r²SCAN+rVV10 with spin–orbit coupling": -4.46, "r²SCAN+rVV10 in the large cell": -4.45}, "above_the_valence_band_eV": {"HSE06": 2.95, "screened hybrid": 3.53, "r²SCAN+rVV10": 2.65, "r²SCAN+rVV10 with spin–orbit coupling": 2.65, "r²SCAN+rVV10 in the large cell": 2.66}, "below_the_conduction_band_eV": {"HSE06": -0.42, "screened hybrid": 0.06, "r²SCAN+rVV10": -0.69, "r²SCAN+rVV10 with spin–orbit coupling": -0.69, "r²SCAN+rVV10 in the large cell": -0.71}}], "agreement_of_the_methods": "HSE06, r²SCAN+rVV10 and rev-vdW-DF2 agree on the sign of the formation energy from the elements, and span 0.51 eV, or 98% of the largest. HSE06, screened hybrid, r²SCAN+rVV10 and rev-vdW-DF2 agree on its charge at mid-gap, though a level lies close to there. From the vacuum, the 4 functionals' (+2/+1) levels span 0.19 eV, or 8% of HSE06's gap. From the vacuum, the 4 functionals' (+1/0) levels span 0.20 eV, or 8% of HSE06's gap. From the vacuum, the 3 functionals' (0/-1) levels span 0.10 eV, or 4% of HSE06's gap. From the vacuum, the 3 functionals' (-1/-2) levels span 0.03 eV, or 1% of HSE06's gap.", "states": [{"charge": 2, "method": "HSE06", "net_spin_μB": 0, "structure": "One O lies 0.83 Å inwards and 0.09 Å sideways from a site of S, with 3 Sn at 2.11 and 2.15 (×2) Å. A site of S is empty, and around it Sn–Sn is 4.07, 4.10 and 4.20 Å, against 3.66 Å in the perfect sheet. The two sites are 3.65 Å apart, in one plane of atoms. The sheet bends by 0.2 Å across the cell.", "Bader_charges_e": ["O -1.27"], "one_electron_levels_in_the_gap_eV": {"HSE06": [], "r²SCAN+rVV10 with spin–orbit coupling": ["1.79 (×2): empty"]}, "charge_correction_eV": 2.37, "nearest_atoms": ["O 0.90 -1.62 0.40", "Sn -0.81 -0.81 -0.54", "Sn 2.68 -0.60 -0.24", "Sn 0.99 -3.66 -0.32", "Sn 1.12 2.80 -0.34", "Sn -2.95 2.80 -0.36", "S 0.85 0.63 -1.66", "S 2.84 -2.65 -1.73", "S -0.95 -2.81 -1.88", "S -2.45 -1.45 1.20", "S 2.54 1.51 1.24", "S 4.44 -1.56 1.31", "S -0.82 -4.60 1.23", "S -4.44 1.66 1.29", "S 0.92 4.68 1.33", "S -2.72 4.68 1.30", "S 2.71 -4.63 1.27", "S -0.90 3.68 -1.52", "S -2.69 0.61 -1.59"]}, {"charge": 1, "method": "HSE06", "net_spin_μB": 1, "structure": "One O lies 0.81 Å inwards and 0.12 Å sideways from a site of S, with 3 Sn at 2.13 (×2) and 2.16 Å. A site of S is empty, and around it Sn–Sn is 3.87, 3.95 and 4.23 Å, against 3.66 Å in the perfect sheet. The two sites are 3.66 Å apart, in one plane of atoms. The sheet bends by 0.3 Å across the cell.", "largest_moments_μB": ["Sn 0.34", "S 0.17", "S 0.14", "S 0.12", "S 0.12"], "Bader_charges_e": ["O -1.27"], "one_electron_levels_in_the_gap_eV": {"HSE06": ["1.18: up, filled, 62% on S, 38% on Sn", "2.27: down, empty, 62% on S, 37% on Sn"], "r²SCAN+rVV10 with spin–orbit coupling": ["0.97: filled", "1.75: empty"]}, "charge_correction_eV": 0.6, "nearest_atoms": ["O 0.90 -1.64 0.44", "Sn 1.00 -3.64 -0.28", "Sn -0.76 -0.79 -0.58", "Sn 2.68 -0.58 -0.18", "Sn 0.92 2.72 0.11", "Sn -2.91 2.86 -0.46", "S 0.92 0.61 -1.61", "S 2.85 -2.64 -1.69", "S -0.93 -2.81 -1.89", "S -2.44 -1.42 1.14", "S 2.71 1.41 1.45", "S -0.83 -4.59 1.23", "S -4.41 1.69 1.20", "S 4.47 -1.59 1.34", "S 2.72 -4.64 1.30", "S -2.77 4.72 1.29", "S -0.90 3.81 -1.54", "S 0.87 4.89 1.54", "S -2.66 0.64 -1.66"]}, {"charge": 0, "method": "HSE06", "net_spin_μB": 0, "structure": "One O lies 0.62 Å inwards and 0.33 Å sideways from a site of S, with 3 Sn at 2.09 (×2) and 2.25 Å. A site of S is empty, and around it Sn–Sn is 3.76, 4.03 and 4.15 Å, against 3.66 Å in the perfect sheet. The two sites are 3.66 Å apart, in one plane of atoms. The sheet bends by 0.3 Å across the cell.", "Bader_charges_e": ["O -1.29"], "one_electron_levels_in_the_gap_eV": {"HSE06": ["0.86: filled, 60% on S, 34% on Sn, 6% on O"], "r²SCAN+rVV10 with spin–orbit coupling": ["0.09 (×2): filled", "0.84 (×2): filled"]}, "nearest_atoms": ["O 1.07 -1.63 0.78", "Sn 0.81 -3.53 -0.05", "Sn 2.56 -0.57 -0.23", "Sn -0.82 -0.44 0.50", "Sn -3.16 2.73 -0.36", "Sn 0.99 2.69 -0.55", "S -1.12 -2.41 -1.22", "S 2.65 -2.67 -1.65", "S 0.82 0.55 -1.70", "S 4.38 -1.53 1.30", "S 2.62 -4.63 1.38", "S 0.76 4.61 1.16", "S -2.87 4.66 1.24", "S -2.91 0.55 -1.36", "S -0.97 -4.62 1.53", "S 2.49 1.60 1.19", "S -4.71 1.74 1.42", "S -1.10 3.65 -1.62", "S -3.09 -1.62 1.71"], "next_states_found": [{"higher_by_eV": {"HSE06": 0.06}, "net_spin_μB": 0, "structure": "One O lies 0.81 Å inwards and 0.14 Å sideways from a site of S, with 3 Sn at 2.11, 2.15 and 2.17 Å. A site of S is empty, and around it Sn–Sn is 3.73, 3.83 and 4.24 Å, against 3.66 Å in the perfect sheet. The two sites are 3.66 Å apart, in one plane of atoms. The sheet bends by 0.3 Å across the cell."}]}, {"charge": -1, "method": "HSE06", "net_spin_μB": 1, "structure": "One O lies 0.65 Å inwards and 0.29 Å sideways from a site of S, with 3 Sn at 2.07 (×2) and 2.34 Å. A site of S is empty, and around it Sn–Sn is 3.64, 3.77 and 3.96 Å, against 3.66 Å in the perfect sheet. The two sites are 3.66 Å apart, in one plane of atoms. The sheet bends by 0.3 Å across the cell.", "largest_moments_μB": ["Sn 0.31", "S 0.16", "S 0.15", "S 0.13", "S 0.09"], "Bader_charges_e": ["O -1.28"], "one_electron_levels_in_the_gap_eV": {"HSE06": ["0.13: up, filled, 91% on S, 8% on Sn", "0.95: up, filled, 60% on S, 34% on Sn, 6% on O", "1.64: up, filled, 62% on S, 37% on Sn", "0.12: down, filled, 92% on S, 8% on Sn", "0.19: down, filled, 91% on S, 8% on Sn", "1.01: down, filled, 59% on S, 34% on Sn, 7% on O"], "r²SCAN+rVV10 with spin–orbit coupling": ["0.12: filled", "0.16: filled", "0.20: filled", "0.94: filled", "0.98: filled", "1.52: filled"]}, "charge_correction_eV": 0.59, "nearest_atoms": ["O 1.05 -1.63 0.69", "Sn 0.80 -3.51 -0.12", "Sn 2.53 -0.56 -0.30", "Sn -0.91 -0.41 0.31", "Sn -2.94 2.59 -0.05", "S 2.67 -2.67 -1.72", "S -1.12 -2.47 -1.33", "Sn 0.98 2.73 -0.62", "S 0.84 0.58 -1.80", "S 4.36 -1.52 1.25", "S 2.62 -4.63 1.33", "S 2.46 1.59 1.13", "S 0.81 4.61 1.18", "S -0.96 -4.62 1.46", "S -3.00 0.47 -1.43", "S -2.83 4.86 1.43", "S -4.80 1.60 1.56", "S -1.04 3.73 -1.65", "S -3.06 -1.65 1.65"], "next_states_found": [{"higher_by_eV": {"HSE06": 0.06}, "net_spin_μB": 1, "structure": "One O lies 0.87 Å inwards and 0.12 Å sideways from a site of S, with 3 Sn at 2.12, 2.15 and 2.18 Å. A site of S is empty, and around it Sn–Sn is 3.36, 3.93 and 4.00 Å, against 3.66 Å in the perfect sheet. The two sites are 3.66 Å apart, in one plane of atoms. The sheet bends by 0.3 Å across the cell."}]}, {"charge": -2, "method": "HSE06", "net_spin_μB": 0, "structure": "One O lies 0.65 Å inwards and 0.33 Å sideways from a site of S, with 2 Sn at 2.05 Å. From it, that site's other neighbours are 1 Sn at 2.47 Å. A site of S is empty, and around it Sn–Sn is 3.39, 3.81 and 3.85 Å, against 3.66 Å in the perfect sheet. The two sites are 3.66 Å apart, in one plane of atoms. The sheet bends by 0.3 Å across the cell.", "Bader_charges_e": ["O -1.28"], "one_electron_levels_in_the_gap_eV": {"HSE06": ["0.13: filled, 92% on S, 8% on Sn", "0.20: filled, 92% on S, 8% on Sn", "0.34: filled, 91% on S, 9% on Sn", "1.04: filled, 62% on S, 33% on Sn, 5% on O", "1.48: filled, 61% on S, 36% on Sn"], "r²SCAN+rVV10 with spin–orbit coupling": ["0.13 (×2): filled", "0.21 (×2): filled", "0.37 (×2): filled", "1.01 (×2): filled", "1.43 (×2): filled"]}, "charge_correction_eV": 2.36, "nearest_atoms": ["O 1.07 -1.64 0.67", "Sn 0.79 -3.50 -0.14", "Sn 2.48 -0.55 -0.32", "Sn -2.79 2.50 0.36", "Sn -1.02 -0.39 0.23", "S 2.65 -2.66 -1.76", "Sn 0.93 2.77 -0.63", "S -1.15 -2.49 -1.37", "S 4.34 -1.50 1.22", "S 0.82 0.62 -1.82", "S 2.60 -4.61 1.30", "S 2.42 1.61 1.11", "S -0.98 -4.62 1.44", "S 0.81 4.65 1.22", "S -3.06 0.47 -1.37", "S -1.04 3.81 -1.62", "S -3.08 -1.67 1.66", "S -4.94 1.50 1.72", "S -2.82 5.11 1.62"], "next_states_found": [{"higher_by_eV": {"HSE06": 0.07}, "net_spin_μB": 0, "structure": "One O lies 0.85 Å inwards and 0.13 Å sideways from a site of S, with 3 Sn at 2.10, 2.16 and 2.20 Å. A site of S is empty, and around it Sn–Sn is 3.23, 3.91 and 3.96 Å, against 3.66 Å in the perfect sheet. The two sites are 3.66 Å apart, in one plane of atoms. The sheet bends by 0.3 Å across the cell."}]}], "lowest_neutral_shapes_of_the_search": [{"method": "r²SCAN+rVV10, roughly, in the small cell", "above_the_lowest_eV": 0.0, "net_spin_μB": 0, "structure": "One O lies 0.61 Å inwards and 0.31 Å sideways from a site of S, with 3 Sn at 2.09 (×2) and 2.26 Å. A site of S is empty, and around it Sn–Sn is 3.74, 3.99 and 4.06 Å, against 3.66 Å in the perfect sheet. The two sites are 3.65 Å apart, in one plane of atoms. The sheet bends by 0.2 Å across the cell."}, {"method": "r²SCAN+rVV10, roughly, in the small cell", "above_the_lowest_eV": 0.09, "net_spin_μB": 0, "structure": "One O lies 0.86 Å inwards and 0.09 Å sideways from a site of S, with 3 Sn at 2.15 Å. A site of S is empty, and around it Sn–Sn is 3.71, 3.88 and 4.10 Å, against 3.66 Å in the perfect sheet. The two sites are 3.66 Å apart, in one plane of atoms. The sheet bends by 0.2 Å across the cell."}], "run_times": ["r²SCAN+rVV10 single point in our DFT code (36 atoms): 12 s on 4 vCPUs (AMD EPYC).", "r²SCAN+rVV10 rough relaxations of the search, up to eight in turn, in our DFT code, 15 runs (35 atoms): 30 to 668 s each on 4 vCPUs (AMD EPYC 9755).", "relaxations with a learned potential, and not DFT (35 atoms): 3 s on one shared H100.", "r²SCAN+rVV10 single point in our DFT code, 7 runs (107 to 108 atoms): 35 to 156 s each on 16 vCPUs (AMD EPYC, AMD EPYC 9755, Intel Xeon 6975P-C).", "r²SCAN+rVV10 relaxation in our DFT code, 12 runs (107 atoms): 169 to 387 s each on 16 vCPUs (AMD EPYC 9755, Intel Xeon 6975P-C).", "HSE06 single point in our DFT code (108 atoms): 15 s on one H200.", "HSE06 relaxation in our DFT code, 17 runs (107 atoms): 13 to 38 s each on one H100.", "HSE06 search for a lower electronic state in our DFT code, 8 runs (107 atoms): 35 to 47 s each on one H100.", "r²SCAN+rVV10 search for a lower electronic state in our DFT code, 8 runs (107 atoms): 226 to 359 s each on 16 vCPUs (AMD EPYC 9755).", "screened hybrid single point in our DFT code (108 atoms): 28 s on one H200.", "screened hybrid single point with a search for a lower electronic state in our DFT code, 5 runs (107 atoms): 45 to 109 s each on one H100.", "rev-vdW-DF2 single point in our DFT code (108 atoms): 37 s on 16 vCPUs (AMD EPYC).", "rev-vdW-DF2 relaxation with a search for a lower electronic state in our DFT code, 5 runs (107 atoms): 141 to 543 s each on 16 vCPUs (AMD EPYC 9755, Intel Xeon 6975P-C).", "r²SCAN+rVV10 spin–orbit single point in our DFT code (108 atoms): 14 s on one H200.", "r²SCAN+rVV10 spin–orbit single point with a search for a lower electronic state in our DFT code, 5 runs (107 atoms): 14 to 30 s each on one H100.", "r²SCAN+rVV10 single point in our DFT code (192 atoms): 12 s on one H100.", "r²SCAN+rVV10 relaxation in our DFT code, 5 runs (191 atoms): 17 to 38 s each on one H100."]}